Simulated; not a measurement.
{"material": "amorphous SiO₂/largely crystalline HfO₂ with an oxide layer of 50% La and 50% Mo", "family": "dipole layers between amorphous silica and largely crystalline hafnia", "design": {"dopant": "La", "codopant": "Mo", "share": 50}, "added_cations_1e14_per_cm2": {"La": 3.63, "Mo": 3.63}, "method": "Learned potentials made this structure. NEP89 quenched the two films, and PET-MAD relaxed them, and then, with every mass set to 25 u, melted the middle of the stack at 5000 K, held it at 3200 K for 4.5 ps, cooled it to 1400 K in 9 ps and then to 100 K, and relaxed it. r²SCAN at 500 eV (PAW, Γ point, dipole correction) then relaxed it for up to 12 steps, towards 0.12 eV/Å. Atoms tagged 0 stayed where the potentials put them, and those tagged 2 moved as one body. The undoped stacks' and crystalline oxides' values were calculated beforehand in the DFT code, with the same PAW files. A threshold shift is the vacuum step of a blank, which is the same stack with a layer of HfO₂, less this stack's.", "check_against_measurements": "This method missed its check: for six elements, differences between mean shifts were 0.32 V off, where 0.25 was allowed and predicting no change gives 0.44. That supports a large change's direction, and not its size. The other quantities are unchecked. No measured shift was compared for Mo.", "limits": "There is no silicon channel, gate metal or fixed charge, and the layer was put at the interface by hand. The potentials have no explicit long-range electrostatics. PET-MAD's energies favour large dipoles more than r²SCAN's do, so it probably exaggerates differences between layers. The slab's free faces can set its gap. The melt's height is fixed by an assumed volume for each oxide, which the added thickness mostly repeats.", "note": "This is one small glass. Its step scatters from glass to glass by 0.6 to 1.2 V, depending on the layer, so only the mean of many is a prediction. A state's shares are as the DFT code divides it among the atoms, and another division would give other shares.", "zero_of_the_shifts": "The blank only adds HfO₂ to HfO₂, which should shift nothing, yet its vacuum step lies 0.26 ± 0.05 V from that of the stack with no layer, for an unknown cause. So the zero of these shifts is unsure by about that much, and those from the blank were mostly more negative than the measured ones.", "threshold_shift_of_all_cells_V": {"mean": -0.446, "standard_error": 0.066, "cells": 127, "mean_from_the_stack_with_no_layer": -0.179}, "r2SCAN": {"vacuum_step_hafnia_less_silica_eV": -0.876, "slab_gap_eV": 2.066, "highest_filled_state_shares": {"O": 0.94, "Si": 0.0, "Hf": 0.06, "Mo": 0.0, "La": 0.0}, "lowest_empty_state_shares": {"O": 0.4, "Si": 0.0, "Hf": 0.03, "Mo": 0.56, "La": 0.0}, "threshold_shift_V": -0.625, "largest_force_left_eV_per_angstrom": 0.1, "dopants": {"La": {"effective_coordination_number": 4.67, "oxygen_bond_angstrom": 2.364, "share_of_its_oxygens_on_Si": 0.58, "share_of_its_oxygens_on_Hf": 0.26}, "Mo": {"effective_coordination_number": 4.17, "oxygen_bond_angstrom": 1.801, "share_of_its_oxygens_on_Si": 0.18, "share_of_its_oxygens_on_Hf": 0.47}}, "Si_O_Si_bridges": 40, "oxygens_on_one_Si": 16, "O_O_bonds": 0}, "structure_from_the_learned_potentials": {"cell_angstrom": [10.5, 10.5, 30.0], "elements": "O Si O O O O Si O O O Si O O O Si O O Si O Si O Si O O O Si O Si Si O Si Si O O O O Si O O O O O Si O O O O O Si Si Si Si O O O O O O O O Si O O Si Si Si O O Si O Si O O Hf O Hf Hf Hf Hf O Hf O Hf Hf O O Hf O Hf O Hf O Hf O O Hf O O O Hf O Hf O O O O O O O O O O Hf O O O O O O O O O O O Hf Hf Hf O Hf O O Hf O O O O Hf O Hf O Hf O O O O O O O O Mo O La O La O O La Mo O O O O Mo Mo La O O O O O", "tags": "01010000100110100100010101110100001000111101111011010101101111101001001111221122122112121211222211111221222112212122211112221221111212111222212111111111111111111111111111", "positions_angstrom": [[2.121, 7.28, 5.133], [6.668, 8.827, 9.783], [10.264, 1.556, 7.868], [7.876, 0.415, 15.917], [2.691, 8.242, 7.622], [8.355, 8.876, 6.687], [4.831, 10.38, 6.016], [0.05, 10.174, 5.907], [4.14, 0.082, 12.228], [6.27, 8.581, 8.255], [0.687, 0.964, 6.644], [9.027, 3.809, 18.751], [0.992, 2.787, 10.125], [10.127, 7.461, 5.504], [0.975, 6.622, 11.226], [0.096, 8.623, 7.92], [5.405, 4.219, 6.283], [5.972, 5.82, 9.974], [1.073, 3.748, 7.473], [0.381, 2.865, 8.627], [3.674, 9.359, 5.438], [8.238, 3.568, 9.904], [3.021, 3.514, 5.61], [6.602, 7.302, 10.376], [0.8, 4.905, 5.149], [5.521, 6.403, 14.186], [7.004, 6.665, 13.686], [0.798, 2.5, 14.132], [0.868, 6.426, 5.716], [1.627, 1.163, 14.061], [1.425, 3.586, 5.897], [3.498, 0.993, 8.239], [4.831, 1.484, 5.542], [4.603, 10.494, 7.609], [5.146, 2.77, 12.494], [6.742, 6.724, 6.526], [9.913, 8.779, 6.457], [4.023, 2.496, 7.841], [3.252, 0.471, 9.769], [0.25, 5.196, 10.99], [7.234, 2.374, 9.61], [7.29, 4.896, 10.182], [6.857, 8.356, 6.769], [3.587, 8.322, 10.929], [2.368, 6.312, 11.999], [9.461, 3.752, 8.862], [0.281, 6.184, 14.396], [1.055, 6.288, 7.335], [3.826, 6.939, 11.798], [5.698, 5.987, 17.113], [1.317, 7.613, 8.225], [7.866, 7.349, 18.45], [0.813, 2.128, 5.494], [0.02, 7.594, 12.063], [2.126, 0.716, 7.387], [0.877, 3.341, 12.748], [9.084, 3.226, 11.32], [6.137, 9.443, 5.773], [4.978, 4.871, 14.104], [1.341, 7.255, 9.774], [3.962, 9.893, 10.808], [4.728, 5.809, 11.02], [4.511, 7.306, 13.235], [5.452, 5.758, 6.896], [5.09, 3.257, 14.0], [3.242, 7.932, 6.105], [4.287, 6.706, 6.289], [5.481, 9.863, 10.214], [4.372, 2.923, 6.298], [5.309, 5.519, 8.503], [0.186, 3.626, 11.33], [7.376, 6.064, 17.522], [1.447, 2.435, 18.037], [5.984, 5.46, 20.395], [2.55, 3.391, 22.846], [4.3, 4.805, 23.332], [2.393, 2.673, 20.716], [9.194, 3.258, 20.748], [4.299, 10.052, 23.345], [6.054, 5.917, 23.052], [5.866, 8.877, 20.716], [9.548, 3.388, 22.85], [0.799, 4.803, 23.332], [10.354, 3.273, 17.204], [4.399, 1.773, 18.268], [2.549, 0.665, 23.049], [7.328, 3.674, 17.584], [4.298, 8.679, 24.817], [9.699, 8.682, 20.756], [7.796, 3.43, 24.805], [0.658, 0.618, 18.907], [4.31, 9.966, 21.297], [9.55, 2.137, 24.434], [2.549, 8.639, 22.862], [4.296, 3.433, 24.803], [0.801, 10.051, 23.345], [7.61, 0.576, 13.301], [3.953, 9.08, 18.826], [2.394, 0.176, 16.962], [2.604, 9.056, 20.54], [5.639, 4.409, 16.69], [7.802, 4.803, 23.335], [0.799, 6.237, 24.863], [7.678, 8.676, 17.607], [4.3, 0.994, 24.862], [6.047, 3.393, 22.848], [6.047, 8.64, 22.862], [6.271, 10.389, 19.385], [7.805, 9.318, 21.284], [0.8, 0.993, 24.864], [0.802, 3.432, 24.803], [9.728, 1.292, 17.565], [2.55, 7.384, 24.441], [6.906, 7.28, 19.798], [7.805, 6.237, 24.866], [9.549, 0.66, 23.054], [6.052, 0.666, 23.052], [3.998, 7.446, 20.771], [7.813, 4.863, 21.188], [4.312, 4.935, 21.287], [0.763, 9.828, 21.256], [9.551, 5.915, 23.048], [9.548, 8.637, 22.861], [4.3, 6.238, 24.861], [5.9, 1.88, 19.992], [7.798, 10.051, 23.347], [6.05, 2.141, 24.433], [2.435, 6.587, 18.482], [2.607, 5.811, 20.532], [2.513, 0.613, 19.766], [1.114, 9.029, 18.789], [2.55, 2.142, 24.431], [0.33, 2.025, 20.421], [2.548, 5.917, 23.047], [0.551, 7.886, 16.591], [2.843, 4.112, 19.401], [7.978, 0.127, 18.038], [7.8, 0.992, 24.867], [9.551, 7.383, 24.441], [0.8, 8.678, 24.817], [6.052, 7.386, 24.443], [7.769, 1.984, 20.76], [7.795, 8.677, 24.819], [4.28, 2.181, 21.0], [9.709, 1.982, 14.137], [6.158, 3.825, 19.348], [1.071, 7.272, 20.467], [4.061, 2.517, 15.006], [8.604, 3.202, 16.117], [0.786, 7.111, 18.254], [5.314, 6.846, 15.793], [3.431, 0.036, 14.421], [4.957, 10.22, 16.443], [3.288, 3.538, 17.089], [9.511, 8.793, 14.323], [4.993, 6.108, 18.528], [6.419, 1.317, 11.35], [3.925, 0.058, 17.814], [6.928, 1.836, 17.984], [9.35, 10.157, 19.422], [0.276, 5.47, 17.67], [7.905, 9.473, 10.545], [0.461, 7.846, 14.703], [8.03, 1.608, 14.671], [8.342, 8.004, 12.416], [6.626, 2.758, 14.568], [2.003, 8.555, 14.212], [1.021, 3.372, 15.491], [9.368, 7.278, 19.114], [1.064, 4.558, 21.221]]}, "structure_after_r2SCAN": {"cell_angstrom": [10.5, 10.5, 30.0], "elements": "O Si O O O O Si O O O Si O O O Si O O Si O Si O Si O O O Si O Si Si O Si Si O O O O Si O O O O O Si O O O O O Si Si Si Si O O O O O O O O Si O O Si Si Si O O Si O Si O O Hf O Hf Hf Hf Hf O Hf O Hf Hf O O Hf O Hf O Hf O Hf O O Hf O O O Hf O Hf O O O O O O O O O O Hf O O O O O O O O O O O Hf Hf Hf O Hf O O Hf O O O O Hf O Hf O Hf O O O O O O O O Mo O La O La O O La Mo O O O O Mo Mo La O O O O O", "tags": "01010000100110100100010101110100001000111101111011010101101111101001001111221122122112121211222211111221222112212122211112221221111212111222212111111111111111111111111111", "positions_angstrom": [[2.121, 7.28, 5.133], [6.694, 8.809, 9.774], [10.264, 1.556, 7.868], [8.102, 0.359, 15.895], [2.691, 8.242, 7.622], [8.355, 8.876, 6.687], [4.831, 10.38, 6.016], [0.05, 10.174, 5.907], [4.279, 0.104, 12.23], [6.27, 8.581, 8.255], [0.687, 0.964, 6.644], [9.31, 3.737, 18.696], [1.007, 2.806, 10.114], [10.127, 7.461, 5.504], [1.011, 6.655, 11.23], [0.096, 8.623, 7.92], [5.405, 4.219, 6.283], [5.988, 5.825, 9.972], [1.073, 3.748, 7.473], [0.381, 2.865, 8.627], [3.674, 9.359, 5.438], [8.264, 3.582, 9.899], [3.021, 3.514, 5.61], [6.645, 7.295, 10.366], [0.8, 4.905, 5.149], [5.69, 6.4, 14.152], [7.137, 6.787, 13.63], [0.983, 2.496, 14.05], [0.868, 6.426, 5.716], [1.878, 1.209, 13.919], [1.425, 3.586, 5.897], [3.498, 0.993, 8.239], [4.831, 1.484, 5.542], [4.603, 10.494, 7.609], [5.361, 2.746, 12.462], [6.742, 6.724, 6.526], [9.913, 8.779, 6.457], [4.023, 2.496, 7.841], [3.279, 0.47, 9.776], [0.274, 5.238, 10.978], [7.302, 2.359, 9.588], [7.29, 4.883, 10.158], [6.857, 8.356, 6.769], [3.615, 8.35, 11.0], [2.393, 6.334, 12.023], [9.479, 3.772, 8.852], [0.465, 6.204, 14.365], [1.055, 6.288, 7.335], [3.861, 6.946, 11.83], [5.967, 5.907, 17.072], [1.317, 7.613, 8.225], [8.131, 7.277, 18.399], [0.813, 2.128, 5.494], [0.074, 7.662, 12.041], [2.126, 0.716, 7.387], [0.95, 3.396, 12.709], [9.119, 3.261, 11.316], [6.137, 9.443, 5.773], [5.25, 4.843, 14.053], [1.388, 7.27, 9.772], [4.008, 9.912, 10.825], [4.744, 5.83, 11.016], [4.584, 7.254, 13.265], [5.452, 5.758, 6.896], [5.342, 3.227, 13.969], [3.242, 7.932, 6.105], [4.287, 6.706, 6.289], [5.51, 9.841, 10.201], [4.372, 2.923, 6.298], [5.309, 5.519, 8.503], [0.221, 3.668, 11.311], [7.646, 6.003, 17.456], [1.712, 2.37, 17.965], [6.271, 5.365, 20.373], [2.839, 3.266, 22.806], [4.59, 4.681, 23.291], [2.696, 2.538, 20.704], [9.537, 3.196, 20.697], [4.589, 9.928, 23.305], [6.344, 5.793, 23.011], [6.166, 8.797, 20.657], [9.838, 3.263, 22.81], [1.089, 4.678, 23.291], [10.613, 3.193, 17.14], [4.692, 1.696, 18.243], [2.839, 0.541, 23.009], [7.6, 3.592, 17.553], [4.588, 8.554, 24.777], [9.988, 8.589, 20.708], [8.085, 3.305, 24.764], [0.963, 0.526, 18.832], [4.602, 9.855, 21.263], [9.84, 2.012, 24.393], [2.838, 8.515, 22.821], [4.586, 3.309, 24.762], [1.09, 9.926, 23.305], [7.783, 0.461, 13.266], [4.294, 9.006, 18.806], [2.658, 0.123, 16.938], [2.911, 8.953, 20.492], [5.92, 4.333, 16.642], [8.091, 4.678, 23.295], [1.089, 6.113, 24.822], [7.927, 8.615, 17.581], [4.59, 0.87, 24.822], [6.336, 3.268, 22.807], [6.337, 8.516, 22.822], [6.584, 10.324, 19.374], [8.098, 9.223, 21.234], [1.09, 0.868, 24.823], [1.092, 3.307, 24.762], [10.016, 1.195, 17.506], [2.84, 7.26, 24.401], [7.177, 7.188, 19.749], [8.095, 6.112, 24.825], [9.839, 0.535, 23.014], [6.341, 0.541, 23.011], [4.243, 7.33, 20.715], [8.107, 4.766, 21.151], [4.598, 4.832, 21.249], [1.061, 9.699, 21.219], [9.841, 5.791, 23.007], [9.837, 8.512, 22.82], [4.589, 6.114, 24.821], [6.222, 1.803, 19.985], [8.088, 9.926, 23.307], [6.34, 2.016, 24.392], [2.734, 6.483, 18.452], [2.888, 5.693, 20.483], [2.813, 0.518, 19.711], [1.446, 8.925, 18.765], [2.84, 2.017, 24.391], [0.631, 1.914, 20.358], [2.838, 5.793, 23.006], [0.77, 7.823, 16.619], [3.129, 3.985, 19.388], [8.278, 0.06, 18.001], [8.09, 0.867, 24.827], [9.841, 7.259, 24.401], [1.09, 8.554, 24.777], [6.341, 7.262, 24.402], [8.113, 1.919, 20.704], [8.085, 8.553, 24.778], [4.583, 2.078, 20.976], [9.929, 1.872, 14.095], [6.438, 3.739, 19.327], [1.312, 7.123, 20.398], [4.308, 2.504, 14.986], [8.848, 3.108, 16.074], [1.077, 7.006, 18.261], [5.519, 6.775, 15.78], [3.614, 0.036, 14.434], [5.201, 10.167, 16.395], [3.552, 3.49, 17.068], [9.698, 8.812, 14.427], [5.282, 5.993, 18.501], [6.561, 1.249, 11.321], [4.203, -0.007, 17.793], [7.217, 1.759, 17.974], [9.666, 10.051, 19.36], [0.577, 5.374, 17.646], [7.939, 9.502, 10.487], [0.647, 7.848, 14.745], [8.247, 1.526, 14.626], [8.453, 8.244, 12.495], [6.863, 2.698, 14.523], [2.169, 8.571, 14.223], [1.229, 3.341, 15.419], [9.635, 7.202, 19.053], [1.33, 4.433, 21.181]]}, "run_times": ["melt and quench of 2 cells with the learned potential PET-MAD, 64 runs (170 atoms): 2,538 to 6,444 s each on 4 vCPUs (AMD EPYC, Intel Xeon).", "r²SCAN relaxation, 128 runs (170 atoms): 143 to 1,009 s each on 16 vCPUs (AMD EPYC, Intel Xeon).", "HSE06 single point, 4 runs (170 atoms): 505 to 1,265 s each on 16 vCPUs (AMD EPYC, Intel Xeon)."]}